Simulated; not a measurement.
{"material": "Cu₇In₃ with Zn on 11 of 28 Cu sites and Sb on 6 of 12 In sites", "family": "alloyed compounds of solder joints and wire bonds", "design": {"compound": "Cu7In3", "pad_additive": "Zn", "pad_percent": 40, "solder_additive": "Sb", "solder_percent": 50}, "formula": "Cu17Zn11In6Sb6", "started_from": "a measured structure of the plain compound (Koster et al., Acta Crystallographica B 36, 3094, 1980; Crystallography Open Database 2106156)", "space_group_of_that_start": "P-1", "method": "r²SCAN, at 0 K, with the cell and atoms relaxed and without spin–orbit coupling", "check_against_measurements": {"summary": "For plain compounds the change of volume passed its check against diffraction, where differences between two missed by 1.6 percentage points (root mean square, 106 crystals), or 2.1 for those of Fe and Co (19). So did an additive's effect on it in alloys without Fe or Co, missing by 0.8 in 10 series. The heat was compared with calorimetry on 52 crystals, and on 11 additions, whose effects it missed by 3.7 kJ for each mole of atoms, against a bar of 2.5, and the energy above rivals is unchecked.", "properties": {"change of volume": {"bar": "missed, with an error in an additive's effect of 1.01 percentage points in alloys with Fe or Co, the only ones that missed, against a bar of 1 and 1.7 for predicting no change", "least_change_taken_as_resolved": "2.2 percentage points"}, "heat of reaction": {"bar": "missed, with an error in a change of 11 kJ for each mole of atoms, against a bar of 8 and 27 for predicting no change", "least_change_taken_as_resolved": "11.1 kJ/mol of atoms"}}}, "warnings": "The compound is in the lowest of the ordered structures that were tried, which isn't always the one that is known, and it may form only when hot or under pressure. Most measured compounds of Cu, Ni, Fe and Co give out more heat than is calculated, so a positive heat needn't mean that one doesn't form. The rivals are the elements and a list of binary compounds, calculated in the same way, with no solid solutions or ternary compounds. Phonons aren't tested.", "volume_change_on_forming_from_the_solid_elements_percent": -5.65, "heat_of_formation_kJ_per_mole_of_atoms": 4.52, "energy_above_its_rivals_kJ_per_mole_of_atoms": 17.47, "rivals_lowest_mixture_by_shares_of_the_atoms": {"Cu": 0.15, "CuZn": 0.55, "InSb": 0.3}, "largest_move_of_an_atom_on_relaxing_angstrom": 0.99, "largest_strain_of_the_cells_shape_percent": 14.6, "passes_the_test_of_stability": false, "test_of_stability": "On relaxing, no atom moves by over 0.6 Å and the cell's shape strains by at most 12%. The crystal also lies at most 5 kJ for each mole of atoms above its rivals, or, if the compound without additives already lies above its own rivals, at most 5 kJ more than that.", "volume_cubic_angstrom_per_atom": 16.522, "density_g_per_cm3": 8.088, "structure_before_relaxing": {"cell_angstrom": [[6.9922, 0.0, 0.0], [0.0364, 9.4899, 0.0], [1.3053, 3.0237, 9.9414]], "symbols": ["Cu", "Cu", "Cu", "Zn", "Zn", "Zn", "Cu", "Cu", "Cu", "Cu", "Zn", "Zn", "Cu", "Cu", "Zn", "Zn", "Cu", "Cu", "Zn", "Zn", "Cu", "Cu", "Cu", "Cu", "Zn", "Zn", "Cu", "Cu", "Sb", "Sb", "In", "In", "In", "Sb", "In", "Sb", "In", "Sb", "In", "Sb"], "fractional_positions": [[0.0, 0.0, 0.0], [-0.0, 0.0, 0.5], [0.033, 0.981, 0.251], [0.967, 0.019, 0.749], [0.069, 0.765, 0.915], [0.931, 0.235, 0.085], [0.144, 0.24, 0.287], [0.856, 0.76, 0.713], [0.153, 0.572, 0.772], [0.847, 0.428, 0.228], [0.157, 0.541, 0.304], [0.843, 0.459, 0.696], [0.227, 0.45, 0.563], [0.773, 0.55, 0.437], [0.245, 0.857, 0.664], [0.755, 0.143, 0.336], [0.273, 0.15, 0.582], [0.727, 0.85, 0.418], [0.304, 0.145, 0.061], [0.696, 0.855, 0.939], [0.339, 0.002, 0.838], [0.661, 0.998, 0.162], [0.444, 0.706, 0.866], [0.556, 0.294, 0.134], [0.461, 0.694, 0.346], [0.539, 0.306, 0.654], [0.471, 0.413, 0.866], [0.529, 0.587, 0.134], [0.079, 0.72, 0.482], [0.921, 0.28, 0.518], [0.142, 0.265, 0.817], [0.858, 0.735, 0.183], [0.207, 0.472, 0.056], [0.793, 0.528, 0.944], [0.322, 0.836, 0.104], [0.678, 0.164, 0.896], [0.382, 0.006, 0.366], [0.618, 0.994, 0.634], [0.482, 0.364, 0.379], [0.518, 0.636, 0.621]]}, "structure_after_relaxing": {"cell_angstrom": [[6.6103, -0.0055, -0.2294], [0.0312, 9.2017, -0.7882], [0.8877, 2.0919, 10.6549]], "symbols": ["Cu", "Cu", "Cu", "Zn", "Zn", "Zn", "Cu", "Cu", "Cu", "Cu", "Zn", "Zn", "Cu", "Cu", "Zn", "Zn", "Cu", "Cu", "Zn", "Zn", "Cu", "Cu", "Cu", "Cu", "Zn", "Zn", "Cu", "Cu", "Sb", "Sb", "In", "In", "In", "Sb", "In", "Sb", "In", "Sb", "In", "Sb"], "fractional_positions": [[-0.03851, -0.01524, -0.00036], [0.01401, 0.06322, 0.48007], [0.02314, 0.99784, 0.24049], [0.99323, -0.01189, 0.74571], [0.03824, 0.74831, 0.90246], [0.90561, 0.22792, 0.09186], [0.15003, 0.288, 0.25346], [0.90254, 0.71767, 0.69013], [0.17855, 0.5449, 0.78419], [0.83115, 0.44951, 0.20628], [0.1398, 0.56621, 0.28], [0.87048, 0.44254, 0.71493], [0.28723, 0.37785, 0.62431], [0.78289, 0.60456, 0.39506], [0.27651, 0.81138, 0.6931], [0.78396, 0.18465, 0.32143], [0.29651, 0.09588, 0.62999], [0.73157, 0.91035, 0.38392], [0.27356, 0.11961, 0.0919], [0.68019, 0.85565, 0.87533], [0.31325, -0.04345, 0.87721], [0.64517, 1.0183, 0.16759], [0.39798, 0.68173, 0.91182], [0.52673, 0.28844, 0.17023], [0.45617, 0.73452, 0.35071], [0.61924, 0.25691, 0.6433], [0.50663, 0.40517, 0.81441], [0.49072, 0.56773, 0.17961], [0.07497, 0.77951, 0.455], [0.98113, 0.35259, 0.47983], [0.14134, 0.23537, 0.83588], [0.82453, 0.75725, 0.16897], [0.21578, 0.45062, 0.03434], [0.72462, 0.53791, 0.96938], [0.30244, 0.82146, 0.11151], [0.60782, 0.14689, 0.93479], [0.37645, 0.0575, 0.36602], [0.65854, 0.97124, 0.61207], [0.47921, 0.39203, 0.39754], [0.5366, 0.6094, 0.6154]]}, "additives_sites": "One ordered arrangement, the lowest that the learned potential PET-MAD found on relaxing candidates. It also gave the starting volume.", "run_times": ["search of arrangements with the learned potential PET-MAD (40 atoms): 646 s on 16 vCPUs (Intel Xeon).", "r²SCAN relaxation of the cell (40 atoms): 4,895 s on 16 vCPUs (Intel Xeon).", "r²SCAN relaxation of the cell, 2 runs (40 atoms): 2,198 to 4,940 s each on 60 vCPUs (AMD EPYC).", "r²SCAN bands in the DFT code (40 atoms): 185 s on 60 vCPUs (AMD EPYC)."]}